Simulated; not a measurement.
{"what": "The passage of one Cu atom through monolayer 1H-WSe₂ with no defect, at 6% biaxial tension.", "series": ["Metals through monolayer 1H-WSe₂ with no defect, at 6% biaxial tension (the metal changes)", "Cu through monolayer 1H-WSe₂ with no defect, under biaxial tension (the strain changes)"], "method": "Plane-wave PAW DFT in our DFT code, with a smooth cutoff about 450 eV, Gaussian smearing of 0.01 eV, a dipole correction and a search for lower electronic states at each minimum and top. Structures, and every value that names no other method, are from r²SCAN+rVV10 on Γ alone, at its own lattice constant. The values of HSE06+rVV10, rev-vdW-DF2, RPBE are single points at those structures, and not their own minima or saddles. HSE06's rVV10 has our DFT code's own fitted damping. RPBE has no dispersion. Each value under energies includes the change that r²SCAN+rVV10 gave on a Γ-centred 3×3 k-mesh. The periodic cell is neutral, with one guest, and the sheet free-standing, with no substrate, metal film or field. Energies are static, with no zero-point or thermal terms, and with collinear spin and no spin–orbit coupling.", "search": "The learned potential PET-MAD-S 1.6 proposed the structures: it dropped the atom on up to ten spots of each face (or of one, where they're alike) and put it at 16 random places in the sheet, all within 2.6 Å of the cell's middle, and relaxed 8 ways through, of which 1 had its minima relaxed in DFT. The minima and tops given here were then relaxed in r²SCAN+rVV10, with every atom free and the cell fixed, the tops by a climbing elastic band. The atom was also dropped on any of the usual sites that those lacked in r²SCAN+rVV10 itself. The path is the lowest over all those hops, which may be joined through copies by symmetry. Hops that looked far lower than the highest weren't climbed. No path was tried on which the atom stays behind in place of one of the sheet's, so a lower route may exist. The landings and the path were chosen on the coarser k-mesh. In choosing the deepest minimum, one more within 0.15 eV of the lowest was also compared on the finer one.", "lab_check": "The barriers are unchecked, as we found no measured one for a metal's passage through a known opening. Against related measurements, mostly on supported sheets or bulk crystals, r²SCAN+rVV10 missed two of our marks. Taking a top under the free atom's energy plus 0.3 eV as passable, it gave 4 of 5 reported outcomes (3 of them inferred with DFT's help), but not the only one that was blocked, Au at bilayer silica. For K on graphene it gave a binding 46% (0.46 eV) stronger, and a height just over 7% lower, than those on graphite, against marks of 25% and 7%. It met our marks on 6 bond lengths in graphene's holes (1.2% off on average; 4 are EXAFS fits of N-doped carbon powders) and on adatoms' sites and magnetism (5 of 6 right, but not Co's site).", "known_errors": "The search can miss a lower path or minimum. A second one, with other random starts and twice the effort, moved 5 of 58 random cases' barriers by over 0.1 eV: one down by 0.4 eV (53%), and four up by 8 to 14%. Another learned potential led DFT to a barrier over 0.1 eV lower in 2 of 27 (by 4 to 5%), and to such a deeper minimum in 1 of 28 (by 7% of its binding). Cells about twice as large moved 10 barriers by 0.05 eV on average (1.5% of their mean, but 45% of the smallest), and their binding energies by up to 7%, though the cases that depend most on the k-mesh weren't among them. In 4 cases VASP, on the same structures, differed by up to 0.02 eV in the barrier (at most 8%) and up to 0.13 eV in the binding energy (29% of that one).", "definitions": "A minimum counts if the guest has pulled none of the sheet's atoms from its place, or else only where no other was found. A landing is the lowest such one that an atom dropped from that side relaxed into, which can lie within the sheet, or at which the proposed paths stopped at over 2.2 Å from the middle on that side, if the way from there has the same top. A barrier is the path's top over that landing, so it leaves out the energy to get away again afterwards. The binding energy is the free atom's and the empty sheet's, less that of the deepest minimum that counts, which needn't lie on the path. A height is over the sheet's middle plane, as that lies about the atom. The solid metal is fcc Cu.", "empty_sheet": {"cell": "W27Se54", "unstrained_lattice_constant_A": 3.299, "faces_are_alike": true, "widest_straight_channel_radius_to_the_nuclei_A": 2.02, "cell_moment_muB": {"r²SCAN+rVV10": 0.0, "HSE06+rVV10": 0.0, "rev-vdW-DF2": 0.0, "RPBE": 0.0}, "highest_filled_and_lowest_empty_level_from_the_upper_vacuum_eV": {"r²SCAN+rVV10": [-5.33, -4.56], "HSE06+rVV10": [-5.57, -4.47]}}, "free_atom_moment_muB": {"r²SCAN+rVV10": 1.0, "HSE06+rVV10": 1.0, "rev-vdW-DF2": 1.0, "RPBE": 1.0}, "energies": {"barrier_from_above_eV": {"r²SCAN+rVV10": 0.68, "HSE06+rVV10": 0.85, "rev-vdW-DF2": 0.74, "RPBE": 0.92}, "binding_energy_eV": {"r²SCAN+rVV10": 1.89, "HSE06+rVV10": 1.63, "rev-vdW-DF2": 1.36, "RPBE": 0.75}, "top_over_the_free_atom_eV": {"r²SCAN+rVV10": -1.21, "HSE06+rVV10": -0.78, "rev-vdW-DF2": -0.62, "RPBE": 0.18}, "deepest_minimum_over_the_solid_metal_eV": {"r²SCAN+rVV10": 2.25}, "top_over_the_solid_metal_eV": {"r²SCAN+rVV10": 2.92}}, "agreement": {"barrier_from_above": "The 4 functionals span 0.24 eV (35% of r²SCAN+rVV10's value), and agree on the sign.", "binding_energy": "The 4 functionals span 1.14 eV (60% of r²SCAN+rVV10's value), and agree on the sign.", "top_over_the_free_atom": "The 4 functionals span 1.39 eV (115% of r²SCAN+rVV10's value), and differ in sign."}, "rates": {"about": "log₁₀ of the passages a second of an atom at the upper landing, by Arrhenius's law with an assumed, and not calculated, attempt frequency of 10¹³ per second. It leaves out getting away on the far side, and the atom's leaving by easier ways.", "at_100_C": {"r²SCAN+rVV10": 3.8, "HSE06+rVV10": 1.5, "rev-vdW-DF2": 3.0, "RPBE": 0.6, "spread_in_decades": 3.2}, "at_400_C": {"r²SCAN+rVV10": 7.9, "HSE06+rVV10": 6.6, "rev-vdW-DF2": 7.5, "RPBE": 6.1, "spread_in_decades": 1.8}}, "landing_from_above": {"height_A": 2.61, "nearest_neighbours_A": {"Se": [2.35, 2.35, 2.35], "W": [2.63]}, "guest_hirshfeld_moment_muB": 0.0, "guest_bader_charge_e": 0.44, "largest_move_of_a_sheet_atom_A": 0.1, "cell_moment_muB": {"r²SCAN+rVV10": 1.0, "HSE06+rVV10": 1.0, "rev-vdW-DF2": 1.0, "RPBE": 1.0}, "about_the_moments": "On the finer k-mesh r²SCAN+rVV10 gives the cell 0.56 μB, so these moments, and the splitting of any levels, come partly from the coarser one.", "highest_filled_and_lowest_empty_level_from_the_upper_vacuum_eV": {"r²SCAN+rVV10": [-4.49, -4.39], "HSE06+rVV10": [-4.6, -4.32]}}, "top_of_the_path": {"height_A": -0.0, "nearest_neighbours_A": {"W": [2.37, 2.37, 2.39], "Se": [2.54, 2.54, 2.64, 2.64, 2.64, 2.64]}, "guest_hirshfeld_moment_muB": 0.1, "guest_bader_charge_e": 0.12, "largest_move_of_a_sheet_atom_A": 0.38, "cell_moment_muB": {"r²SCAN+rVV10": 1.0, "HSE06+rVV10": 1.0, "rev-vdW-DF2": 1.0, "RPBE": 1.0}, "highest_filled_and_lowest_empty_level_from_the_upper_vacuum_eV": {"r²SCAN+rVV10": [-5.1, -4.7], "HSE06+rVV10": [-5.46, -4.55]}, "energy_of_bending_the_sheet_alone_eV": 1.95}, "path": {"about": "From above to below, in r²SCAN+rVV10, without the finer mesh. Energies count from the landing from above, and the images' include the smearing's entropy.", "steps": [{"minimum_eV": 0.0, "height_A": 2.61, "nearest_neighbours_A": {"Se": [2.35, 2.35, 2.35], "W": [2.63]}}, {"hop": "climbed", "top_eV": 0.54, "images_height_A": [2.61, 2.72, 2.82, 2.67, 2.13, 1.57, 1.06], "images_eV": [0.0, 0.32, 0.54, 0.4, 0.3, 0.12, 0.01], "images_cell_moment_muB": [1.0, 1.0, 1.0, 1.0, 1.0, 1.0, 1.0]}, {"minimum_eV": 0.01, "height_A": 1.06, "nearest_neighbours_A": {"Se": [2.31, 2.32, 2.32], "W": [2.47, 2.48, 2.48]}}, {"hop": "climbed", "top_eV": 0.76, "images_height_A": [1.06, 0.67, -0.0, -0.7, -1.06], "images_eV": [0.01, 0.22, 0.76, 0.19, 0.01], "images_cell_moment_muB": [1.0, 1.0, 1.0, 1.0, 1.0]}, {"minimum_eV": 0.01, "height_A": -1.06, "nearest_neighbours_A": {"Se": [2.31, 2.32, 2.32], "W": [2.47, 2.48, 2.48]}}, {"hop": "a copy of another by symmetry", "top_eV": 0.54, "images_height_A": [-1.06, -1.57, -2.13, -2.67, -2.82, -2.72, -2.61], "images_eV": [0.01, 0.12, 0.3, 0.4, 0.54, 0.32, 0.0], "images_cell_moment_muB": [1.0, 1.0, 1.0, 1.0, 1.0, 1.0, 1.0]}, {"minimum_eV": 0.0, "height_A": -2.61, "nearest_neighbours_A": {"Se": [2.35, 2.35, 2.35], "W": [2.63]}}]}, "structures": {"about": "Cartesian positions in Å, from r²SCAN+rVV10, of the guest and of 24 of the sheet's atoms about its way.", "cell": [[15.737, 9.086, 0.0], [-15.737, 9.086, 0.0], [0.0, 0.0, 17.0]], "empty": ["W 0.00 2.02 0.00", "Se 1.75 1.01 1.60", "Se 1.75 1.01 -1.60", "W -3.50 -4.04 0.00", "Se -1.75 -5.05 1.60", "Se -1.75 -5.05 -1.60", "W 0.00 -4.04 0.00", "Se 1.75 -5.05 1.60", "Se 1.75 -5.05 -1.60", "W -1.75 -1.01 0.00", "Se 0.00 -2.02 1.60", "Se 0.00 -2.02 -1.60", "W 3.50 -4.04 0.00", "W 1.75 -1.01 0.00", "Se 3.50 -2.02 1.60", "Se 3.50 -2.02 -1.60", "W -5.25 -1.01 0.00", "Se -3.50 -2.02 1.60", "Se -3.50 -2.02 -1.60", "Se -5.25 1.01 1.60", "Se -5.25 1.01 -1.60", "W -3.50 2.02 0.00", "Se -1.75 1.01 1.60", "Se -1.75 1.01 -1.60"], "landing_from_above": ["Cu -1.75 -1.01 2.64", "W 0.03 2.03 0.01", "Se 1.78 1.03 1.61", "Se 1.76 1.02 -1.59", "W -3.49 -4.07 0.01", "Se -1.75 -5.08 1.61", "Se -1.75 -5.06 -1.59", "W 0.00 -4.07 0.01", "Se 1.76 -5.07 1.60", "Se 1.74 -5.05 -1.60", "W -1.75 -1.01 0.02", "Se 0.09 -2.07 1.63", "Se 0.00 -2.02 -1.56", "W 3.50 -4.04 0.00", "W 1.78 -0.99 0.01", "Se 3.52 -2.02 1.60", "Se 3.50 -2.01 -1.60", "W -5.27 -0.99 0.01", "Se -3.58 -2.07 1.63", "Se -3.50 -2.02 -1.56", "Se -5.27 1.03 1.61", "Se -5.26 1.02 -1.59", "W -3.53 2.03 0.01", "Se -1.75 1.11 1.63", "Se -1.75 1.01 -1.56"], "top_of_the_path": ["Cu -1.75 -3.09 0.00", "W -0.02 2.08 0.00", "Se 1.74 1.03 1.60", "Se 1.74 1.03 -1.60", "W -3.85 -4.17 0.00", "Se -1.75 -5.09 1.57", "Se -1.75 -5.09 -1.57", "W 0.35 -4.18 0.00", "Se 1.93 -5.14 1.67", "Se 1.93 -5.14 -1.67", "W -1.75 -0.69 0.00", "Se 0.06 -1.98 1.58", "Se 0.06 -1.98 -1.58", "W 3.57 -4.10 0.00", "W 1.79 -0.99 0.00", "Se 3.53 -2.04 1.60", "Se 3.53 -2.04 -1.59", "W -5.29 -0.99 0.00", "Se -3.55 -1.98 1.58", "Se -3.55 -1.98 -1.58", "Se -5.24 1.03 1.60", "Se -5.24 1.03 -1.60", "W -3.48 2.08 0.00", "Se -1.75 1.18 1.66", "Se -1.75 1.18 -1.66"]}, "run_times": ["relaxation with r²SCAN+rVV10 in our DFT code (3 atoms): 8 s on 8 vCPUs (AMD EPYC).", "starting structures, relaxed by the learned potential PET-MAD-S 1.6 (81 atoms): 40 s on 4 vCPUs (AMD EPYC).", "r²SCAN+rVV10 relaxations in our DFT code, with searches for lower electronic states, 8 runs (81 to 82 atoms): 154 to 1,409 s each on 16 vCPUs (AMD EPYC, Intel Xeon).", "a search for resting places and paths, by the learned potential PET-MAD-S 1.6 (82 atoms): 774 s on 8 vCPUs (AMD EPYC).", "r²SCAN+rVV10 climbing elastic band in our DFT code, with a search for lower electronic states at its top, 2 runs (82 atoms): 1,420 to 2,018 s each on 16 vCPUs (AMD EPYC, Intel Xeon).", "single points in our DFT code, with searches for lower electronic states, by r²SCAN+rVV10, rev-vdW-DF2, RPBE, 5 runs (1 to 82 atoms): 31 to 2,620 s each on 16 vCPUs (AMD EPYC, Intel Xeon, Intel Xeon 6975P-C).", "HSE06+rVV10 single point in our DFT code, started from r²SCAN+rVV10's, with searches for lower electronic states, 4 runs (1 to 82 atoms): 22 to 87 s each on one H200.", "single points in our DFT code, with searches for lower electronic states, by r²SCAN+rVV10 (81 atoms): 495 s on 16 vCPUs (Intel Xeon).", "r²SCAN+rVV10 relaxation of the solid metal in our DFT code (1 atoms): 8 s on 8 vCPUs (AMD EPYC)."]}